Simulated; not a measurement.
{"formula": "RbMgAuSe2", "space_group": "Cmme", "property": "phonon spectrum", "method": {"name": "harmonic phonons by finite displacements in r²SCAN+rVV10", "program": "The DFT code for the forces and phonopy 4.13 for the interpolation, with our own scripts for the force constants and sums", "known_error": "In our tests of r²SCAN on insulators without moments, the highest optical frequency at Γ, without any longitudinal shift, was typically 1.3% from the measured one (91 crystals) and the entropy at 298 K 1.2% (62), with nine in ten within about 6 and 4%, but one soft polar mode was 30% too low."}, "notes": ["The force constants are from frozen waves at 6 distinct wavevectors, on a superlattice that is at least 12 Å across.", "The LO–TO splitting is from Born charges and ε∞ found by perturbation theory with r²SCAN.", "The sums over the modes are given whether or not the crystal survives to each temperature, and leave out anharmonicity and thermal expansion.", "An instability between the calculated wavevectors could be missed, as could a weak one to a uniform strain.", "The Debye temperature is that of a Debye spectrum with the same mean frequency, and can lie far from the usual one, which rests on the sound waves.", "The dispersion's lines are in the reciprocal axes of the conventional cell, and run from Γ up to the wave that doubles the primitive cell. A point with * is interpolated, which is least sure for the lowest branches, and can make a real mode imaginary. At ζ = 0 the longitudinal modes have their shift for that direction.", "Wavevectors q are in the reciprocal axes of the conventional cell. After ≡ comes the shortest equivalent one.", "The values leave out spin–orbit coupling.", "The remaining notes are on the crystal's structure and ground state.", "The gap in r²SCAN+rVV10 is typically 20 to 30% too narrow, by our tests.", "With spin–orbit coupling a gap in r²SCAN+rVV10 is usually too narrow, so it needn't be nearer the real one than the gap without."], "values": {"has_imaginary_modes": false, "highest_frequency_cm-1": 347, "optical_frequencies_at_gamma_cm-1": [35, 43, 49, 53, 59, 59, 60, 60, 64, 64, 74, 75, 80, 82, 124, 131, 157, 191, 195, 208, 222, 230, 245, 250, 252, 302, 340], "frequencies_at_zone_boundary_cm-1": {"q = (1, 0, 0) ≡ (0, 1, 0)": [12, 26, 35, 42, 43, 45, 47, 55, 56, 60, 60, 62, 67, 77, 78, 82, 85, 128, 132, 154, 192, 199, 205, 221, 232, 240, 250, 252, 312, 347], "q = (1/2, 1/2, 1/2)": [30, 30, 38, 38, 43, 43, 48, 48, 51, 51, 63, 63, 78, 78, 84, 84, 88, 88, 153, 153, 202, 202, 215, 215, 232, 232, 285, 285, 299, 299], "q = (1/2, 1/2, 0)": [31, 31, 36, 36, 40, 40, 51, 51, 62, 62, 67, 67, 70, 70, 82, 82, 90, 90, 150, 150, 201, 201, 208, 208, 233, 233, 282, 282, 311, 311], "q = (0, 0, 1/2)": [31, 34, 34, 40, 44, 47, 48, 52, 53, 58, 64, 64, 65, 68, 74, 75, 85, 126, 130, 162, 191, 201, 207, 228, 242, 250, 252, 270, 298, 334], "q = (1, 0, 1/2) ≡ (0, 1, 1/2)": [33, 35, 35, 38, 40, 41, 43, 50, 50, 55, 59, 63, 69, 75, 77, 83, 84, 127, 135, 158, 191, 204, 204, 230, 237, 250, 252, 256, 304, 339]}, "dispersion_cm-1": {"(ζ, 0, 0)": {"ζ = 0": [0, 0, 0, 40, 43, 49, 53, 59, 59, 60, 64, 64, 67, 74, 75, 80, 82, 124, 131, 157, 191, 195, 208, 222, 230, 245, 252, 285, 302, 340], "ζ = 1/2*": [24, 31, 36, 36, 40, 45, 49, 53, 60, 62, 65, 68, 69, 72, 80, 84, 89, 92, 149, 151, 200, 203, 207, 209, 232, 235, 280, 283, 306, 315], "ζ = 1": [12, 26, 35, 42, 43, 45, 47, 55, 56, 60, 60, 62, 67, 77, 78, 82, 85, 128, 132, 154, 192, 199, 205, 221, 232, 240, 250, 252, 312, 347]}, "(0, ζ, 0)": {"ζ = 0": [0, 0, 0, 35, 43, 49, 53, 59, 59, 60, 60, 64, 71, 74, 75, 80, 97, 124, 131, 157, 191, 195, 208, 222, 231, 245, 250, 252, 311, 340], "ζ = 1/2*": [8, 17, 32, 35, 43, 47, 47, 56, 60, 60, 62, 62, 70, 72, 77, 79, 94, 126, 132, 156, 192, 197, 207, 221, 231, 243, 250, 252, 312, 344], "ζ = 1": [12, 26, 35, 42, 43, 45, 47, 55, 56, 60, 60, 62, 67, 77, 78, 82, 85, 128, 132, 154, 192, 199, 205, 221, 232, 240, 250, 252, 312, 347]}, "(0, 0, ζ)": {"ζ = 0": [0, 0, 0, 35, 43, 49, 53, 59, 59, 60, 60, 64, 73, 74, 76, 80, 82, 124, 131, 157, 191, 195, 208, 230, 242, 250, 252, 270, 302, 340], "ζ = 1/4*": [19, 19, 33, 36, 41, 45, 52, 52, 59, 60, 62, 64, 65, 73, 74, 81, 83, 127, 129, 160, 191, 198, 208, 229, 242, 250, 252, 270, 300, 337], "ζ = 1/2": [31, 34, 34, 40, 44, 47, 48, 52, 53, 58, 64, 64, 65, 68, 74, 75, 85, 126, 130, 162, 191, 201, 207, 228, 242, 250, 252, 270, 298, 334]}}, "density_of_states": {"bin_width_cm-1": 20, "percent_of_modes": [1, 12, 19, 18, 7, 2, 2, 5, 0, 4, 7, 8, 3, 3, 4, 2, 2, 0]}, "mean_frequency_cm-1": 127, "mean_frequency_by_element_cm-1": {"Rb": 61, "Mg": 236, "Au": 68, "Se": 136}, "debye_temperature_of_the_mean_frequency_K": 244, "widest_gap_cm-1": 29, "branch_groups": [{"branches": 20, "range_cm-1": [0, 162], "kinetic_energy_percent": {"Se": 39, "Rb": 30, "Au": 26}}, {"branches": 10, "range_cm-1": [191, 347], "kinetic_energy_percent": {"Mg": 51, "Se": 41}}], "zero_point_energy_meV_per_atom": 23.7, "vibrational_free_energy_meV_per_atom": {"50 K": 22, "100 K": 13, "200 K": -17, "298 K": -58, "600 K": -228, "1000 K": -513}, "vibrational_entropy_J_per_K_mol_atoms": {"50 K": 10.4, "100 K": 21.1, "200 K": 35.5, "298 K": 44.9, "600 K": 61.9, "1000 K": 74.5}, "isochoric_heat_capacity_J_per_K_mol_atoms": {"50 K": 12.6, "100 K": 18.4, "200 K": 22.6, "298 K": 23.8, "600 K": 24.7, "1000 K": 24.8}, "isochoric_specific_heat_at_298_K_J_per_g_K": 0.256, "mean_on_site_force_constant_N_per_m": {"Rb": 20, "Mg": 90, "Au": 105, "Se": 111}, "rms_displacement_along_one_axis_at_298_K_Å": {"Rb": 0.179, "Mg": 0.153, "Au": 0.161, "Se": 0.145}, "rms_displacement_along_one_axis_at_0_K_Å": {"Rb": 0.06, "Mg": 0.064, "Au": 0.045, "Se": 0.049}, "rms_displacement_by_axis_at_298_K_Å": {"Rb": {"a": 0.201, "b": 0.176, "c": 0.159}, "Mg": {"a": 0.129, "b": 0.136, "c": 0.188}, "Au": {"a": 0.188, "b": 0.145, "c": 0.147}, "Se": {"a": 0.153, "b": 0.139, "c": 0.144}}}, "structure": {"cell": {"a": 6.44, "b": 14.193, "c": 6.039}, "sites": [["Rb", "4g", 0, 0.25, 0.2835], ["Mg", "4a", 0.25, 0, 0], ["Au", "4d", 0, 0, 0.5], ["Se", "8m", 0, 0.1158, 0.7975]], "relaxed_in": "r²SCAN+rVV10", "starting_structure": "a calculated one from the Alexandria database"}, "ground_state": {"method": "r²SCAN+rVV10", "program": "dft", "energy_above_hull_meV_per_atom": 0, "magnetic_order": "none"}, "notes_on_the_results": {"notes": ["The optical frequencies at Γ are without the shift of the longitudinal modes, which takes none above the highest.", "The zone's boundary is listed only where a wave doubles the cell. The softest mode there has 63% of its kinetic energy on Au and 32% on Se, and moves the atoms mostly along a. Au moves furthest."]}, "run_times": {"this_property": ["r²SCAN+rVV10 single point (10 atoms, 128 k-points): 27 s on 4 vCPUs (Intel Xeon).", "r²SCAN+rVV10 single point, 46 runs: from 6 s (10 atoms, 128 k-points) to 75 s (20 atoms, 64 k-points) on 16 vCPUs, summing to 27 min.", "r²SCAN DFPT permittivity and Born charges with their ground state (10 atoms, 75 k-points, further k-points of its own for the field's response): 36 s on 16 vCPUs (Intel Xeon).", "phonopy, phonon spectrum and thermal properties from given force constants (10 atoms): 2 s on 4 vCPUs (AMD EPYC).", "phonopy, phonon density of states from given force constants (10 atoms): 2 s on 4 vCPUs (AMD EPYC).", "phonopy, phonon dispersion from given force constants (10 atoms): 1 s on 4 vCPUs (AMD EPYC).", "Together these used 7.4 vCPU-hours."]}}